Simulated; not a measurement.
{"formula": "Ti2Cr", "space_group": "Cmcm", "property": "electric field gradients and quadrupole couplings", "method": {"name": "r²SCAN", "program": "dft", "known_error": "In our tests on 74 crystals, none a known magnet or with a U, 83 quadrupole couplings lay typically 10% from the measured ones, but small ones can be far off, and in four salts with nearly degenerate d orbitals Fe's Mössbauer splittings were mostly 1.6 to 3 times too large."}, "notes": ["The gradients are for atoms at rest. Vzz is the tensor's principal value of largest size. A coupling is the size of eQVzz/h, for the isotope's tabulated quadrupole moment Q (Stone, IAEA, INDC(NDS)-0833, 2021). A site's number counts its element's sites in the structure's order.", "The gradients are those of the magnetic state, whose order, uneven filling of the orbitals or slight distortion can give a site a gradient or an asymmetry that the structure's symmetry forbids. Where it makes a site's atoms differ, the largest is given. An NQR line leaves out the hyperfine field of that order, which would split it.", "The remaining notes are on the crystal's structure and ground state.", "r²SCAN puts the magnetic metals Cr, Fe and Co too low in energy beside many of their compounds, so one that has been made can seem unstable, most of all where that element is among its competing phases.", "r²SCAN can give a metal moments that are too large, or that the real one lacks, and can choose the wrong order.", "r²SCAN's large moments on Cr made several metals' volumes over 5% too large in our tests."], "caution": "Some of these results are doubtful; see the notes after them.", "structure": {"cell": {"a": 3.19, "b": 13.687, "c": 4.512}, "sites": [["Ti", "4c", 0, 0.086, 0.25], ["Ti", "4c", 0, 0.7509, 0.25], ["Cr", "4c", 0, 0.4206, 0.25]], "relaxed_in": "r²SCAN", "starting_structure": "a calculated one from the Open Quantum Materials Database"}, "values": {"sites": {"Ti1": {"Vzz_1e21_V_per_m2": -0.92, "asymmetry": 0.88, "Vzz_axis": "at 29° to its shortest bond (to Ti)", "isotope": "49Ti", "quadrupole_coupling_size_MHz": 5.5, "highest_NQR_line_MHz": 1.08}, "Ti2": {"Vzz_1e21_V_per_m2": -1.17, "asymmetry": 0.38, "Vzz_axis": "at 57° to its shortest bond (to Ti)", "isotope": "49Ti", "quadrupole_coupling_size_MHz": 6.97, "highest_NQR_line_MHz": 1.47}, "Cr": {"Vzz_1e21_V_per_m2": 0.74, "asymmetry": 0.42, "isotope": "53Cr", "quadrupole_coupling_size_MHz": 2.69, "highest_NQR_line_MHz": 1.38}}}, "ground_state": {"method": "r²SCAN", "program": "dft", "energy_above_hull_meV_per_atom": 78, "magnetic_order": "antiferromagnetic"}, "notes_on_the_results": {"notes": ["At Cr, a coarser mesh of k-points may change the gradient by up to a quarter, or by 0.04 × 10²¹ V/m² where it is small.", "Where the asymmetry is near 1, Vzz's sign and axis say little.", "The remaining notes are on the crystal's structure and ground state.", "In its magnetic order, a distortion strains the crystal by up to 0.5% and shifts atoms by up to 0.04 Å, which is averaged out in the structure that is given."]}, "run_times": {"this_property": ["r²SCAN single point with electric field gradients, 2 runs (12 atoms, spin-polarised): 28 s (448 k-points) and 1.8 min (972 k-points) on 16 vCPUs."]}}